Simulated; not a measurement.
{"formula": "WSe2", "space_group": "P6_3/mmc", "property": "a dopant's or impurity's charge states, levels and formation energy", "of": {"defect": "interstitial C"}, "series": ["Guests between the atoms in WSe2 (P6_3/mmc)", "C between the atoms in different crystals"], "results": {"r²SCAN+rVV10": {"method": {"name": "r²SCAN+rVV10 supercell at one k-point, searched from several starting structures in PBEsol, corrected for its size, and set against HSE06's band edges, with the energies of the states that are stable or nearly so from a larger supercell of 114 atoms at four k-points", "program": "VASP 6.6.1 for the supercells and the alignment of the band edges, and our DFT code for the host's permittivities, gap in HSE06 and competing phases, with our own scripts for the search, the relaxations and the size correction", "known_error": "As it's run here, against 10 measured levels of interstitials (all in Si or Ge), this method was 0.08 eV off on average, or 7% of the gap (18% at worst), where guessing mid-gap is 27% off. Any that it didn't find in the gap (2) count as at its edge. That passed our mark. The tests of the method as it's run here weren't blind: the calculation, and our rules for which values count, were refined after results on those cases had been seen, though nothing was fitted to them. Formation energies were checked only for 8 interstitial 3d metals in Si, and were 0.43 eV (16%) from measured ones on average, and mostly too low.", "formation_energies": "They are VASP's, all lowered by 0.01 eV, which is our DFT code's difference from it on single points at a charge of −1, each with its own elements. That is because VASP's PAW files here are lighter."}, "values": {"host_band_gap_in_HSE06_eV": 1.5, "stable_charges": [1, 0, -1, -2], "transition_levels": [{"charges": "+1/0", "above_valence_band_eV": 0.02, "below_conduction_band_eV": 1.48}, {"charges": "0/-1", "above_valence_band_eV": 0.73, "below_conduction_band_eV": 0.77}, {"charges": "-1/-2", "above_valence_band_eV": 1.13, "below_conduction_band_eV": 0.38}], "formation_energy_with_fermi_level_at_valence_band_top_eV": {"+2": 3.83, "+1": 3.49, "0": 3.51, "-1": 4.24, "-2": 5.37}, "formation_energy_with_fermi_level_in_mid_gap_eV": 3.49, "growth_for_these_energies": {"favours_the_defect": "most", "chemical_potentials_from_elements_at_0_K_eV": {"C": 0.0}, "in_equilibrium_with": ["elemental C"]}, "unpaired_electrons": {"+1": 1, "0": 0, "-1": 1, "-2": 0}, "capture_of_a_carrier": {"check_of_the_relaxation_energy": {"method": "r²SCAN+rVV10 in VASP, on its own structures, corrected for each cell's size", "in_the_first_supercell_at_one_k_point_eV": 0.35, "in_114_atoms_with_four_k_points_eV": 0.37}, "charge_before": 0, "captures": "electron", "zero_phonon_line_eV": 0.77, "relaxation_energy_eV": 0.35, "mean_phonon_energy_meV": 20, "huang_rhys_factor": 17.5, "classical_barrier_to_nonradiative_capture_eV": 0.12, "emission_peak_if_radiative_eV": 0.42, "emission_width_at_300_K_eV": 0.33}}, "bader_charges": {"method": "Bader's partition of r²SCAN+rVV10's density in our DFT code, on VASP's structures and spins, in units of e. They are usually much smaller than formal charges.", "by_the_cell's_charge": {"+1": {"guest": -1.16, "nearest_neighbours": [{"element": "W", "count": 3, "mean_charge": 1.31, "in_the_perfect_crystal": 1.18}, {"element": "Se", "count": 1, "mean_charge": 0.28, "in_the_perfect_crystal": -0.59}]}, "0": {"guest": -1.15, "nearest_neighbours": [{"element": "W", "count": 3, "mean_charge": 1.3, "in_the_perfect_crystal": 1.18}, {"element": "Se", "count": 1, "mean_charge": 0.11, "in_the_perfect_crystal": -0.59}]}, "−1": {"guest": -1.19, "nearest_neighbours": [{"element": "W", "count": 3, "mean_charge": 1.29, "in_the_perfect_crystal": 1.18}, {"element": "Se", "count": 1, "mean_charge": 0.05, "in_the_perfect_crystal": -0.59}]}, "−2": {"guest": -1.17, "nearest_neighbours": [{"element": "W", "count": 3, "mean_charge": 1.28, "in_the_perfect_crystal": 1.18}, {"element": "Se", "count": 1, "mean_charge": -0.17, "in_the_perfect_crystal": -0.59}]}}}, "second_code": {"method": "Our DFT code repeated the stable states in r²SCAN+rVV10 as single points on VASP's structures and spins, with its own PAW files and its own energies of the elements. It then searched each for a lower electronic state, with the spin free and the atoms held. The structures, the band edges, any change in a larger supercell and any hydrogen-like estimate are taken from the first calculation, so those aren't checked.", "levels_above_valence_band": {"(+1/0)": {"VASP_eV": 0.02, "dft_eV": 0.02, "difference_as_percent_of_the_gap": -0.1}, "(0/−1)": {"VASP_eV": 0.73, "dft_eV": 0.73, "difference_as_percent_of_the_gap": 0.0}, "(−1/−2)": {"VASP_eV": 1.13, "dft_eV": 1.13, "difference_as_percent_of_the_gap": 0.3}}, "formation_energy_from_the_elements_in_mid_gap": {"VASP_eV": 3.5, "dft_eV": 3.49, "difference_as_percent": -0.3}, "search_by_charge": {"+1": "It found no state more than 0.05 eV lower.", "0": "It found no state more than 0.05 eV lower.", "−1": "It found no state more than 0.05 eV lower.", "−2": "It found no state more than 0.05 eV lower."}}, "g0w0": {"method": "Our DFT code ran G₀W₀ from r²SCAN, without spin–orbit coupling, on the host's own cell, with a k-mesh of 5×5×2, and on the defect's closed shells, with the supercell's 54 sites and one k-point. A closed shell's quasiparticle gives the level with the atoms held, and our own code corrects that for the cell's size, taking its charge as a point. It also adds the change that treating the layers as dielectric slabs makes to r²SCAN+rVV10's level in that cell. VASP's energy of the relaxation that follows is added where an electron leaves, and subtracted where one arrives. A level that takes several electrons at once is the mean of its steps. These levels weren't converged in the cell's size or checked against measurements, and a d or f level can depend strongly on the functional from which G₀W₀ starts.", "host's_gap_eV": 1.48, "levels": {"(+1/0)": {"r²SCAN+rVV10's_level_as_percent_of_HSE06's_gap": 1, "G₀W₀'s_level_above_its_valence_band_eV": -0.05, "as_percent_of_its_gap": -3, "steps": [{"from_charge": 0, "to_charge": 1, "G₀W₀'s_level_with_the_atoms_held_eV": -0.09, "r²SCAN+rVV10's_relaxation_energy_eV": 0.03, "change_in_a_larger_supercell_eV": 0.01}]}, "(0/−1)": {"r²SCAN+rVV10's_level_as_percent_of_HSE06's_gap": 49, "G₀W₀'s_level_above_its_valence_band_eV": 0.76, "as_percent_of_its_gap": 51, "steps": [{"from_charge": 0, "to_charge": -1, "G₀W₀'s_level_with_the_atoms_held_eV": 1.15, "r²SCAN+rVV10's_relaxation_energy_eV": 0.35, "change_in_a_larger_supercell_eV": -0.04}]}, "(−1/−2)": {"r²SCAN+rVV10's_level_as_percent_of_HSE06's_gap": 75, "G₀W₀'s_level_above_its_valence_band_eV": 1.31, "as_percent_of_its_gap": 88, "steps": [{"from_charge": -2, "to_charge": -1, "G₀W₀'s_level_with_the_atoms_held_eV": 1.31, "r²SCAN+rVV10's_relaxation_energy_eV": 0.08, "change_in_a_larger_supercell_eV": -0.09}]}}}}, "HSE06": {"method": {"name": "HSE06 supercell at one k-point, with the atoms relaxed from where r²SCAN+rVV10 left them after a search in PBEsol, and corrected for its size, with r²SCAN+rVV10's changes of energy in a larger supercell of 114 atoms at four k-points", "program": "Our DFT code, after the semilocal runs in VASP 6.6.1, with our own scripts for the search, the relaxations and the size correction", "known_error": "As it's run here, against 9 measured levels of interstitials (all in Si or Ge), this method was 0.13 eV off on average, or 12% of the gap (28% at worst), where guessing mid-gap is 26% off. Any that it didn't find in the gap (2) count as at its edge. That missed our pass mark, since it lacked over a fifth of the levels. It gave no value for 1 more. The tests of the method as it's run here weren't blind: the calculation, and our rules for which values count, were refined after results on those cases had been seen, though nothing was fitted to them."}, "values": {"host_band_gap_eV": 1.51, "stable_charges": [0, -1, -2], "transition_levels": [{"charges": "0/-1", "above_valence_band_eV": 0.76, "below_conduction_band_eV": 0.75}, {"charges": "-1/-2", "above_valence_band_eV": 1.17, "below_conduction_band_eV": 0.34}]}}, "DD-RSH-CAM": {"method": {"name": "DD-RSH-CAM supercell at one k-point, with the atoms relaxed from where r²SCAN+rVV10 left them after a search in PBEsol, and corrected for its size, with r²SCAN+rVV10's changes of energy in a larger supercell of 114 atoms at four k-points", "program": "Our DFT code, after the semilocal runs in VASP 6.6.1, with our own scripts for the search, the relaxations and the size correction", "known_error": "As it's run here, against 9 measured levels of interstitials (all in Si or Ge), this method was 0.23 eV off on average, or 20% of the gap (54% at worst), and mostly too high, where guessing mid-gap is 26% off. Any that it didn't find in the gap (2) count as at its edge. That missed our pass mark, since it lacked over a fifth of the levels. It gave no value for 1 more. The tests of the method as it's run here weren't blind: the calculation, and our rules for which values count, were refined after results on those cases had been seen, though nothing was fitted to them."}, "values": {"host_band_gap_eV": 1.51, "stable_charges": [0, -1, -2], "transition_levels": [{"charges": "0/-1", "above_valence_band_eV": 0.79, "below_conduction_band_eV": 0.72}, {"charges": "-1/-2", "above_valence_band_eV": 1.17, "below_conduction_band_eV": 0.34}]}}}, "agreement": "The functionals r²SCAN+rVV10, HSE06 and DD-RSH-CAM agree that this defect can turn negative (an acceptor level), but not on whether it can also turn positive (a donor level): in r²SCAN+rVV10 it is stable at a charge of +1, 0, −1 and −2; in HSE06 and DD-RSH-CAM at 0, −1 and −2. A level counts here however deep it is, and needn't dope the crystal. Of the levels that can be compared, (0/−1) differs most: r²SCAN+rVV10, HSE06 and DD-RSH-CAM put it 49%, 50% and 52% of the way up their gaps, and differ by 3% of the gap. These results aren't independent: the hybrids start from r²SCAN+rVV10's structures and spins, or from each other's, and try no other charge, and r²SCAN+rVV10 takes HSE06's band edges.", "formation_energy_from_the_elements_in_mid_gap": {"about": "The guest comes from its element at 0 K, and any atom that it replaces returns to its own, so no compound limits their chemical potentials. The Fermi level is in the middle of HSE06's gap, and each method has its own lowest charge there. The elements have r²SCAN's structures and magnetic orders in each method, but for weak moments and moves worth under 0.05 eV, and any change that r²SCAN found in a larger supercell is added in each. Unless it's noted otherwise, the r²SCAN and rev-vdW-DF2 values are VASP's, shifted by our DFT code's difference from it on single points in r²SCAN. The HSE06 value comes from the same code and supercells as its levels, with no dispersion forces. The rev-vdW-DF2 value comes from single points in VASP on r²SCAN's structures and spins, at each charge within 0.5 eV of the lowest in r²SCAN. HSE06's and rev-vdW-DF2's formation energies haven't been checked against measurements. The charge in mid-gap is −1 in r²SCAN+rVV10, 0 in HSE06, 0 in rev-vdW-DF2.", "r²SCAN+rVV10": {"program": "VASP, shifted towards our DFT code", "charge": -1, "energy_eV": 3.49}, "HSE06": {"program": "our DFT code", "charge": 0, "energy_eV": 3.73, "by_charge_with_fermi_level_at_valence_band_top_eV": {"0": 3.73, "−1": 4.49, "−2": 5.66}}, "rev-vdW-DF2": {"program": "VASP, shifted towards our DFT code", "charge": 0, "energy_eV": 3.28}, "agreement": {"on_the_sign": "they agree", "spread_eV": 0.45, "spread_as_percent_of_the_mean_size": 13}}, "explaining_quantities": {"about": "These are for the first supercell, and the charges that came out stable, except those whose energy is only an estimate. Each functional relaxes from the last one's structure, and stops once it's predicted to gain under 8 meV more (16 in r²SCAN, after its first step), so distances may be a few hundredths of an Å off its own minimum, or still the last one's. One k-point can split bonds that should be equal, by as much as 6% for a soft centre in a narrow gap, and so a splitting of that size doesn't show a real distortion. A guest's move off its site may be false too. Orbitals are Kohn–Sham ones at the supercell's one k-point, which misses the band edges, and count from that functional's own valence-band top with no correction for the cell's charge, so they aren't transition levels. The nearest atoms needn't all be bonded.", "host_band_edges_on_r²SCAN+rVV10's_structure_with_the_mean_potentials_aligned": {"r²SCAN+rVV10": {"valence_band_top_eV": 0.0, "conduction_band_bottom_eV": 1.12}, "HSE06": {"valence_band_top_eV": -0.2, "conduction_band_bottom_eV": 1.3}}, "host_static_permittivity_in_r²SCAN_principal_values": [6.3, 14.6, 14.6], "r²SCAN+rVV10": {"moments_and_shares": "within VASP's atomic spheres", "by_charge": {"+1": {"nearest_atoms_Å": {"Se": [1.81], "W": [2.07, 2.07, 2.19]}, "largest_move_of_a_host_atom_Å": 1.0, "the_cell's_moment_μB": 1, "moment_on_the_guest_μB": 0.03, "highest_filled_orbital": {"eV": -0.31, "percent_on_the_guest": 0}, "lowest_empty_orbital": {"eV": -0.17, "percent_on_the_guest": 3}}, "0": {"nearest_atoms_Å": {"Se": [1.83], "W": [2.07, 2.07, 2.2]}, "largest_move_of_a_host_atom_Å": 1.0, "the_cell's_moment_μB": 0, "highest_filled_orbital": {"eV": -0.06, "percent_on_the_guest": 4}, "lowest_empty_orbital": {"eV": 0.8, "percent_on_the_guest": 4}}, "-1": {"nearest_atoms_Å": {"Se": [1.84], "W": [2.09, 2.12, 2.14]}, "largest_move_of_a_host_atom_Å": 1.01, "the_cell's_moment_μB": 1, "moment_on_the_guest_μB": 0.02, "highest_filled_orbital": {"eV": 0.37, "percent_on_the_guest": 3}, "lowest_empty_orbital": {"eV": 0.82, "percent_on_the_guest": 3}}, "-2": {"nearest_atoms_Å": {"Se": [1.87], "W": [2.11, 2.12, 2.12]}, "largest_move_of_a_host_atom_Å": 1.02, "the_cell's_moment_μB": 0, "highest_filled_orbital": {"eV": 0.69, "percent_on_the_guest": 3}, "lowest_empty_orbital": {"eV": 1.55, "percent_on_the_guest": 0}}}}, "HSE06": {"moments_and_shares": "Hirshfeld's and Voronoi's, in our DFT code", "by_charge": {"0": {"nearest_atoms_Å": {"Se": [1.82], "W": [2.06, 2.06, 2.2]}, "largest_move_of_a_host_atom_Å": 1.01, "the_cell's_moment_μB": 0, "highest_filled_orbital": {"eV": -0.19, "percent_on_the_guest": 6}, "lowest_empty_orbital": {"eV": 1.2, "percent_on_the_guest": 6}}, "-1": {"nearest_atoms_Å": {"Se": [1.83], "W": [2.09, 2.11, 2.14]}, "largest_move_of_a_host_atom_Å": 1.0, "the_cell's_moment_μB": 1, "moment_on_the_guest_μB": 0.04, "highest_filled_orbital": {"eV": 0.3, "percent_on_the_guest": 6}, "lowest_empty_orbital": {"eV": 1.28, "percent_on_the_guest": 5}}, "-2": {"nearest_atoms_Å": {"Se": [1.86], "W": [2.11, 2.12, 2.12]}, "largest_move_of_a_host_atom_Å": 1.02, "the_cell's_moment_μB": 0, "highest_filled_orbital": {"eV": 0.71, "percent_on_the_guest": 5}, "lowest_empty_orbital": {"eV": 1.97, "percent_on_the_guest": 0}}}}, "DD-RSH-CAM": {"moments_and_shares": "Hirshfeld's and Voronoi's, in our DFT code", "by_charge": {"0": {"nearest_atoms_Å": {"Se": [1.82], "W": [2.06, 2.06, 2.2]}, "largest_move_of_a_host_atom_Å": 1.0, "the_cell's_moment_μB": 0, "highest_filled_orbital": {"eV": -0.12, "percent_on_the_guest": 6}, "lowest_empty_orbital": {"eV": 1.23, "percent_on_the_guest": 6}}, "-1": {"nearest_atoms_Å": {"Se": [1.83], "W": [2.09, 2.11, 2.14]}, "largest_move_of_a_host_atom_Å": 1.01, "the_cell's_moment_μB": 1, "moment_on_the_guest_μB": 0.04, "highest_filled_orbital": {"eV": 0.35, "percent_on_the_guest": 6}, "lowest_empty_orbital": {"eV": 1.26, "percent_on_the_guest": 5}}, "-2": {"nearest_atoms_Å": {"Se": [1.86], "W": [2.11, 2.12, 2.12]}, "largest_move_of_a_host_atom_Å": 1.02, "the_cell's_moment_μB": 0, "highest_filled_orbital": {"eV": 0.71, "percent_on_the_guest": 5}, "lowest_empty_orbital": {"eV": 1.97, "percent_on_the_guest": 0}}}}}, "structure": {"host": {"relaxed_in": "r²SCAN+rVV10", "relaxed_by": "our DFT code", "cell": {"a": 3.3, "c": 13.151}, "sites": [["W", "2c", "1/3", "2/3", 0.25], ["Se", "4f", "1/3", "2/3", 0.6234]], "starting_structure": "a measured one from the Crystallography Open Database"}, "defect_in_r²SCAN+rVV10": {"supercell_vectors_Å": [[9.9, 0.0, 0.0], [4.95, 8.574, 0.0], [0.0, 0.0, 13.151]], "the_16_nearest_atoms_from_the_guest_by_charge_Å": {"+1": [["Se", -0.01, 0.81, -1.62], ["W", 1.62, -0.76, 1.04], ["W", -1.64, -0.74, 1.03], ["W", -0.01, 2.01, 0.85], ["Se", -0.01, 0.23, 2.73], ["Se", 1.61, -2.59, -0.7], ["Se", -1.63, -2.59, -0.69], ["Se", 3.23, 0.2, -0.7], ["Se", -3.28, 0.2, -0.7], ["Se", 1.69, 3.12, -0.72], ["Se", -1.73, 3.12, -0.73], ["W", 0.0, -3.59, 0.97], ["W", 3.3, 2.12, 0.93], ["W", -3.33, 2.12, 0.93], ["Se", -1.67, -2.67, 2.65], ["Se", 1.65, -2.68, 2.66]], "0": [["Se", 0.0, 0.83, -1.63], ["W", -1.62, -0.72, 1.06], ["W", 1.62, -0.73, 1.05], ["W", 0.01, 2.03, 0.85], ["Se", 0.0, 0.26, 2.74], ["Se", -1.62, -2.56, -0.68], ["Se", 1.61, -2.57, -0.69], ["Se", 3.24, 0.22, -0.68], ["Se", -3.26, 0.21, -0.68], ["Se", -1.71, 3.15, -0.71], ["Se", 1.7, 3.16, -0.71], ["W", 0.01, -3.57, 0.98], ["W", -3.31, 2.14, 0.94], ["W", 3.31, 2.15, 0.94], ["Se", -1.65, -2.65, 2.67], ["Se", 1.65, -2.66, 2.67]], "-1": [["Se", 0.22, -0.05, -1.83], ["W", -1.55, -0.93, 1.06], ["W", 0.05, 1.84, 1.06], ["W", 1.64, -0.92, 1.03], ["Se", 0.05, -0.01, 2.79], ["Se", -3.19, -0.02, -0.67], ["Se", -1.56, 2.8, -0.67], ["Se", -1.58, -2.81, -0.66], ["Se", 1.66, 2.81, -0.66], ["Se", 1.69, -2.83, -0.67], ["Se", 3.32, -0.02, -0.67], ["W", -3.25, 1.9, 0.97], ["W", 0.05, -3.82, 0.97], ["W", 3.35, 1.9, 0.97], ["Se", -3.27, 0.0, 2.65], ["Se", -1.61, 2.86, 2.65]], "-2": [["Se", 0.03, 0.02, -1.87], ["W", -1.59, -0.92, 1.05], ["W", 1.59, -0.91, 1.06], ["W", 0.0, 1.84, 1.06], ["Se", 0.0, 0.0, 2.81], ["Se", 3.23, -0.02, -0.67], ["Se", 1.6, 2.81, -0.67], ["Se", 1.63, -2.79, -0.67], ["Se", -1.6, 2.81, -0.67], ["Se", -3.23, -0.02, -0.67], ["Se", -1.63, -2.8, -0.67], ["W", 0.0, -3.8, 0.97], ["W", -3.29, 1.9, 0.97], ["W", 3.3, 1.91, 0.96], ["Se", 1.67, 2.87, 2.64], ["Se", -1.65, -2.88, 2.65]]}}}, "notes": {"on all the methods": ["Charges from +4 to −2 were calculated, in a supercell of 54 atoms whose images lie 9.9 Å apart. There, at one mean-value k-point, away from Γ, VASP relaxed 92 defect structures with PBEsol, and then, with r²SCAN+rVV10, the best at each charge that the defect held. A relaxation stops, often at its first step in the second functional, once it is predicted to gain under 4 meV more in the first or 8 meV in the second (16 after its first step), and that gain is counted. One that runs out of steps may have up to 50 meV left. The size correction (after Kumagai and Oba) uses a static permittivity of 6.4 to 14.6 by axis. That correction takes the crystal as uniform, and served for the search's comparisons of sites, structures and spins in PBEsol and r²SCAN+rVV10, and for relaxation energies. For the formation energies and levels it was then replaced, in each functional and supercell, by a like correction for a Gaussian charge in a stack of dielectric slabs, one for each layer, with 0.7 Å of vacuum between them and the same overall permittivities. That includes a dipole across the nearest gap between layers, whose size was matched to the far atoms' potentials. None of the tests against measurements used the slabs. Of the structures in PBEsol, 48 began from random places, at charges of +1, 0, −1 and −2, and three of these came to no usable end. Where PBEsol left other forms near the best there, the lowest few were relaxed in r²SCAN+rVV10 too. Last, five in PBEsol began from the best structure of a nearby charge. That stage found no clearly lower state that is counted.", "Each layer's mean position in its plane was held, since in a supercell one defect can make whole layers slide, as it couldn't in a large crystal.", "Only its likeliest places and some random ones were calculated, so a lower one may have been missed.", "A guest that takes a host atom's site, and leaves that atom between the others, can count as this defect too, but the search often misses such forms. The values aren't compared with those of the two as separate defects, which may cost less.", "Only the nearest neighbours are listed, so longer bonds may be left out.", "Every value leaves out spin–orbit coupling, which in r²SCAN+rVV10 narrows the host's gap by 0.08 eV (7%).", "The host was relaxed with its symmetry kept. On a coarser k-mesh that both codes took, VASP's gap with the supercell's PAW files differs from our DFT code's in HSE06 by +0.019 eV (+1.3%), and in DD-RSH-CAM by +0.040 eV (+2.7%).", "DD-RSH-CAM's share of exact exchange comes from the electronic permittivity in r²SCAN, and wasn't made self-consistent. Fitted to the screening in the random-phase approximation on r²SCAN's bands, its inverse range is 1.36 Å⁻¹.", "The search can still miss a lower structure. In 91 settled defects of a random sample, twelve further random starting structures at each charge that they held lowered the least energy at some Fermi level by over 0.1 eV in 11, in r²SCAN's first supercell. The median of those falls was 0.4 eV (17% of the gap), and the largest 1.9 eV. Counting unstable charges too, 27 of 424 states fell by over 0.1 eV. This record's values include no such further random structures.", "To scale any error here, 0.1 eV is 6.7% of this crystal's gap in HSE06. The tests and other runs of ours that the methods' notes cite mostly used earlier builds of the programs."], "on r²SCAN+rVV10": ["Aligned by the mean electrostatic potential, HSE06's valence-band top lies 0.20 eV below r²SCAN+rVV10's, and its conduction-band bottom 0.18 eV above r²SCAN+rVV10's, whose gap is 1.12 eV with the supercell's settings. Unless it is said below, a deep level stays put while those edges move, so its depth changes by that edge's shift.", "With r²SCAN+rVV10, VASP also relaxed the states that are stable or nearly so in a larger supercell, of 114 atoms whose images lie 14.4 Å apart, and corrected them likewise. That changed their energies by −0.03 eV at +1, −0.02 eV at 0, −0.07 eV at −1 and −0.15 eV at −2. In that cell they and the perfect crystal were last relaxed with four k-points in place of one, which by itself changed their energies by up to 0.02 eV. The results include those changes, while the structures and the relaxation that follows a capture are the first cell's. Any other charge takes the change of the nearest one that was repeated. Counting from the valence-band top, the first cell alone gave (+1/0) at 0.01 eV; (0/−1) at 0.78 eV; (−1/−2) at 1.21 eV.", "At a charge of +1, with one unpaired electron and 41% of the atoms' spin on one Se and one W, it has 1 Se at 1.81 Å and 3 W at 2.07 to 2.19 Å, and one Se atom has moved 1.0 Å away from it. At a charge of 0, it has 1 Se at 1.83 Å and 3 W at 2.07 to 2.20 Å, and one Se atom has moved 1.0 Å away from it. At a charge of −1, with one unpaired electron and 65% of the atoms' spin on one Se and one W, it has 1 Se at 1.84 Å and 3 W at 2.09 to 2.14 Å, and one Se atom has moved 1.0 Å away from it. At a charge of −2, it has 1 Se at 1.87 Å and 3 W at 2.12 Å, and one Se atom has moved 1.0 Å away from it.", "At a charge of +2 it or the atoms near it can rearrange, but the best such structure that was found misses being stable by 0.33 eV where it comes nearest: it has 3 W at 1.95 to 2.13 Å.", "At a charge of 0 the defect can capture an electron from the conduction-band bottom, which frees 0.77 eV. The atoms then move, by 5.6 amu^½ Å in mass-weighted distance, and give 0.35 eV to phonons, so the emission peaks at 0.42 eV. By the forces that set off that motion, the phonons' mean energy is 20 meV, and so the Huang–Rhys factor is 17. That makes the band 0.20 eV wide at half its height in the cold, and 0.33 eV at 300 K. The two states' parabolas cross 0.12 eV up, which is the classical barrier to capture without light. Any error in HSE06's gap passes into these energies. Stiff modes rule the phonons' mean energy, so the Huang–Rhys factor is a lower bound. In our tests of an earlier version of this method in GaN, emission peaks were 0.15 to 0.9 eV too low, or 4 to 26% of its gap.", "The level (+1/0) lies inside r²SCAN's own valence band, and would leave the gap if it moved with that edge to HSE06's. The level (+1/0) lies so near the valence-band top that the charge +1 may not be stable.", "The chemical potentials rest on energies at 0 K in r²SCAN+rVV10, by our DFT code, of the elements, the host and any competing phases, each relaxed within its symmetry and searched for lower magnetic states in small cells. Those phases were picked from lists of known and predicted crystals by earlier calculations and learned potentials' estimates, so one may have been missed. Unmeasured cells that seem to be only the host with a little of the guest weren't counted."], "on HSE06": ["Our DFT code then relaxed the perfect cell and six of the defect's structures in HSE06, on the same lattice but without dispersion forces. The perfect cell's atoms moved by up to 0.01 Å, which gained 0.03 eV, and the defect's structures were given the same moves beforehand. The valence-band top and the gap of 1.51 eV are HSE06's by our DFT code for the crystal's own cell, whose atoms were relaxed likewise, but on a k-mesh and with its symmetry kept. That widened the gap by 0.01 eV.", "At each structure's end our DFT code searched for a lower electronic state, with the net spin free. The atoms were held in that search, so it can miss a state that is lower only once they have moved. For the states that count it found none more than 0.03 eV lower.", "With r²SCAN+rVV10, VASP also relaxed the states that are stable or nearly so in a larger supercell, of 114 atoms whose images lie 14.4 Å apart, and corrected them likewise. That changed their energies by −0.03 eV at +1, −0.02 eV at 0, −0.07 eV at −1 and −0.15 eV at −2. In that cell they and the perfect crystal were last relaxed with four k-points in place of one, which by itself changed their energies by up to 0.02 eV. HSE06 wasn't run in that cell, and its energies at those charges are given the same changes. Any other charge takes the change of the nearest one that was repeated.", "As the Fermi level rises through the gap, the defect's charge goes from 0 to −1, then −2. (0/−1) lies 0.76 eV above the valence-band top and 0.75 eV below the conduction-band bottom. (−1/−2) lies 1.17 eV above the valence-band top and 0.34 eV below the conduction-band bottom. No positive state was found to be stable in the gap (though the crossing (+1/0) lies only 0.11 eV inside the valence band).", "Counting from the valence-band top, the study from r²SCAN+rVV10's energies, in HSE06's gap of 1.50 eV on r²SCAN's structure, has (+1/0) at 0.02 eV; (0/−1) at 0.73 eV; (−1/−2) at 1.13 eV.", "At a charge of 0, it has 1 Se at 1.82 Å and 3 W at 2.06 to 2.20 Å, and one Se atom has moved 1.0 Å away from it. At a charge of −1, with one unpaired electron and 49% of the atoms' spin on one Se, it has 1 Se at 1.83 Å and 3 W at 2.09 to 2.14 Å, and one Se atom has moved 1.0 Å away from it. At a charge of −2, it has 1 Se at 1.86 Å and 3 W at 2.11 Å, and one Se atom has moved 1.0 Å away from it.", "At a charge of +2 it can rearrange, but the best such structure that was found misses being stable by 0.37 eV where it comes nearest: it has 3 W at 1.94 to 2.13 Å.", "The defect's own relaxation in HSE06 gained 0.01 eV at +2, 0.01 eV at +1, 0.01 eV at 0, 0.01 eV at −1 and 0.01 eV at −2.", "At a charge of −1 the defect can capture a hole from the valence-band top, which frees 0.76 eV. Its luminescence isn't settled, since in one parabola the forces would account for under half of the relaxation within the cell (as where a bond forms or breaks, or more rarely where one k-point sets the two states' unlike orientations apart in energy). The atoms then move, by 5.7 amu^½ Å in mass-weighted distance. Any error in HSE06's gap passes into these energies.", "The search can miss holes that are trapped on separate anions, and the hybrid was given a further start for them only where its notes say so, on one choice of atoms. So a state with several holes may lie lower than any here, by some tenths of an eV or more, which would move or add levels on the valence band's side."], "on DD-RSH-CAM": ["Our DFT code then relaxed the perfect cell and six of the defect's structures in DD-RSH-CAM, on the same lattice but without dispersion forces. The perfect cell's atoms moved by up to 0.01 Å, which gained 0.02 eV, and the defect's structures were given the same moves beforehand. The valence-band top and the gap of 1.51 eV are DD-RSH-CAM's by our DFT code for the crystal's own cell, whose atoms were relaxed likewise, but on a k-mesh and with its symmetry kept. That widened the gap by 0.01 eV. DD-RSH-CAM's share of exact exchange falls from 100% at short range to 8% at long range, which is the inverse of the crystal's electronic permittivity, and is half way between at 0.4 Å. Where a band edge is made of d levels whose shell isn't full, DD-RSH-CAM's gap can be far too wide: by 1 to 3 eV in the monoxides from MnO to NiO (Liu et al., 2020, J. Phys.: Condens. Matter 32, 015502). In our tests it is 0.7 eV too wide in TiO₂, whose shell is empty, and in LiCoO₂, whose cobalt has no moment, it is 6.5 eV where HSE06 gives 4.2.", "At each structure's end our DFT code searched for a lower electronic state, with the net spin free. The atoms were held in that search, so it can miss a state that is lower only once they have moved. For the states that count it found none more than 0.03 eV lower.", "With r²SCAN+rVV10, VASP also relaxed the states that are stable or nearly so in a larger supercell, of 114 atoms whose images lie 14.4 Å apart, and corrected them likewise. That changed their energies by −0.03 eV at +1, −0.02 eV at 0, −0.07 eV at −1 and −0.15 eV at −2. In that cell they and the perfect crystal were last relaxed with four k-points in place of one, which by itself changed their energies by up to 0.02 eV. DD-RSH-CAM wasn't run in that cell, and its energies at those charges are given the same changes. Any other charge takes the change of the nearest one that was repeated.", "As the Fermi level rises through the gap, the defect's charge goes from 0 to −1, then −2. (0/−1) lies 0.79 eV above the valence-band top and 0.72 eV below the conduction-band bottom. (−1/−2) lies 1.17 eV above the valence-band top and 0.34 eV below the conduction-band bottom. No positive state was found to be stable in the gap (though the crossing (+1/0) lies only 0.04 eV inside the valence band).", "Counting from the valence-band top, the study from r²SCAN+rVV10's energies, in HSE06's gap of 1.5 eV, has (+1/0) at 0.02 eV; (0/−1) at 0.73 eV; (−1/−2) at 1.13 eV. That puts (+1/0) 1.49 eV, (0/−1) 0.77 eV and (−1/−2) 0.38 eV below HSE06's conduction-band bottom.", "At a charge of 0, it has 1 Se at 1.82 Å and 3 W at 2.06 to 2.20 Å, and one Se atom has moved 1.0 Å away from it. At a charge of −1, with one unpaired electron and 48% of the atoms' spin on one Se, it has 1 Se at 1.83 Å and 3 W at 2.09 to 2.14 Å, and one Se atom has moved 1.0 Å away from it. At a charge of −2, it has 1 Se at 1.86 Å and 3 W at 2.11 Å, and one Se atom has moved 1.0 Å away from it.", "At a charge of +2 it can rearrange, but the best such structure that was found misses being stable by 0.25 eV where it comes nearest: it has 3 W at 1.94 to 2.13 Å.", "The defect's own relaxation in DD-RSH-CAM gained 0.01 eV at +2, 0.01 eV at +1, 0.01 eV at 0, 0.01 eV at −1 and 0.00 eV at −2.", "At a charge of −1 the defect can capture a hole from the valence-band top, which frees 0.79 eV. Its luminescence isn't settled, since in one parabola the forces would account for under half of the relaxation within the cell (as where a bond forms or breaks, or more rarely where one k-point sets the two states' unlike orientations apart in energy). The atoms then move, by 5.7 amu^½ Å in mass-weighted distance. Any error in DD-RSH-CAM's gap passes into these energies.", "The search can miss holes that are trapped on separate anions, and the hybrid was given a further start for them only where its notes say so, on one choice of atoms. So a state with several holes may lie lower than any here, by some tenths of an eV or more, which would move or add levels on the valence band's side."]}, "run_times": ["HSE06 single point, with a search for lower states, in our DFT code, 2 runs (54 to 55 atoms): 203 to 1,385 s each on 8 vCPUs (AMD EPYC, Intel Xeon).", "HSE06 relaxation, with a search for lower states, in our DFT code, 2 runs (54 to 55 atoms): 253 to 535 s each on 8 vCPUs (AMD EPYC).", "HSE06 band edges of the host in our DFT code, 2 runs (6 atoms): 6 to 14 s each on 16 vCPUs (Intel Xeon).", "HSE06 relaxation of the host's own cell in our DFT code (6 atoms): 26 s on 8 vCPUs (Intel Xeon).", "HSE06 relaxation, with a search for lower states, in our DFT code, 6 runs (55 atoms): 16 to 42 s each on one H200.", "DD-RSH-CAM single point, with a search for lower states, in our DFT code, 2 runs (54 to 55 atoms): 446 to 519 s each on 8 vCPUs (AMD EPYC).", "DD-RSH-CAM relaxation, with a search for lower states, in our DFT code, 4 runs (54 to 55 atoms): 549 to 1,479 s each on 8 vCPUs (AMD EPYC, Intel Xeon).", "DD-RSH-CAM band edges of the host in our DFT code, 2 runs (6 atoms): 10 to 19 s each on 16 vCPUs (Intel Xeon).", "DD-RSH-CAM relaxation of the host's own cell in our DFT code (6 atoms): 17 s on 8 vCPUs (Intel Xeon).", "DD-RSH-CAM relaxation, with a search for lower states, in our DFT code, 4 runs (55 atoms): 32 to 48 s each on one H200.", "HSE06 single point of a reference in our DFT code (4 atoms): 16 s on 8 vCPUs (AMD EPYC).", "r²SCAN+rVV10 single point, with a search for lower states, in our DFT code, 5 runs (54 to 55 atoms): 95 to 141 s each on 8 vCPUs (AMD EPYC, Intel Xeon).", "r²SCAN+rVV10 single point of a reference in our DFT code (4 atoms): 10 s on 8 vCPUs (Intel Xeon).", "G₀W₀ of the host in our DFT code (6 atoms): 12 s on 16 vCPUs (AMD EPYC).", "G₀W₀ of a doped supercell in our DFT code, 2 runs (55 atoms): 64 to 65 s each on 16 vCPUs (AMD EPYC)."]}